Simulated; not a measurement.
{"material": "amorphous SiO₂/largely crystalline HfO₂ with an oxide layer of 75% Cs and 25% Pb", "family": "dipole layers between amorphous silica and largely crystalline hafnia", "design": {"dopant": "Cs", "codopant": "Pb", "share": 25}, "added_cations_1e14_per_cm2": {"Cs": 5.44, "Pb": 1.81}, "method": "Learned potentials made this structure. NEP89 quenched the two films, and PET-MAD relaxed them, and then, with every mass set to 25 u, melted the middle of the stack at 5000 K, held it at 3200 K for 4.5 ps, cooled it to 1400 K in 9 ps and then to 100 K, and relaxed it. r²SCAN at 500 eV (PAW, Γ point, dipole correction) then relaxed it for up to 12 steps, towards 0.12 eV/Å. Atoms tagged 0 stayed where the potentials put them, and those tagged 2 moved as one body. The undoped stacks' and crystalline oxides' values were calculated beforehand in the DFT code, with the same PAW files. A threshold shift is the vacuum step of a blank, which is the same stack with a layer of HfO₂, less this stack's.", "check_against_measurements": "This method missed its check: for six elements, differences between mean shifts were 0.32 V off, where 0.25 was allowed and predicting no change gives 0.44. That supports a large change's direction, and not its size. The other quantities are unchecked. No measured shift was compared for Cs. No measured shift was compared for Pb.", "limits": "There is no silicon channel, gate metal or fixed charge, and the layer was put at the interface by hand. The potentials have no explicit long-range electrostatics. PET-MAD's energies favour large dipoles more than r²SCAN's do, so it probably exaggerates differences between layers. The slab's free faces can set its gap. The melt's height is fixed by an assumed volume for each oxide, which the added thickness mostly repeats.", "note": "This is one small glass. Its step scatters from glass to glass by 0.6 to 1.2 V, depending on the layer, so only the mean of many is a prediction. A state's shares are as the DFT code divides it among the atoms, and another division would give other shares.", "zero_of_the_shifts": "The blank only adds HfO₂ to HfO₂, which should shift nothing, yet its vacuum step lies 0.26 ± 0.05 V from that of the stack with no layer, for an unknown cause. So the zero of these shifts is unsure by about that much, and those from the blank were mostly more negative than the measured ones.", "threshold_shift_of_all_cells_V": {"mean": -2.036, "standard_error": 0.105, "cells": 127, "mean_from_the_stack_with_no_layer": -1.767}, "r2SCAN": {"vacuum_step_hafnia_less_silica_eV": 0.702, "slab_gap_eV": 2.579, "highest_filled_state_shares": {"O": 0.94, "Si": 0.0, "Hf": 0.04, "Cs": 0.02, "Pb": 0.0}, "lowest_empty_state_shares": {"O": 0.66, "Si": 0.3, "Hf": 0.0, "Cs": 0.03, "Pb": 0.01}, "threshold_shift_V": -2.531, "largest_force_left_eV_per_angstrom": 0.088, "dopants": {"Cs": {"effective_coordination_number": 5.04, "oxygen_bond_angstrom": 3.038, "share_of_its_oxygens_on_Si": 0.39, "share_of_its_oxygens_on_Hf": 0.65}, "Pb": {"effective_coordination_number": 3.51, "oxygen_bond_angstrom": 2.351, "share_of_its_oxygens_on_Si": 0.12, "share_of_its_oxygens_on_Hf": 0.88}}, "Si_O_Si_bridges": 47, "oxygens_on_one_Si": 2, "O_O_bonds": 0}, "structure_from_the_learned_potentials": {"cell_angstrom": [10.5, 10.5, 30.0], "elements": "O O Si O O Si O O O O Si Si O Si O O Si Si Si O Si O O O Si Si O O O O Si Si O O O O Si O O O O O Si O Si Si O Si O O O O Si O O O O O O O O Si O Si Si Si O O Si O O O O O Hf O O O O O O Hf Hf Hf Hf O Hf Hf O O O O O O O Hf O Hf O O O O O O Hf O Hf Hf O O Hf O Hf O O O O O Hf Hf Hf O O Hf O O O Hf O O O Hf Hf O O Hf O O O O Hf Hf O O O O Cs Cs Pb Cs Cs O Pb O Cs Cs O", "tags": "1001110011011110011100101001010001101000000101000011000101100111111101012112212121111221111122222121122112221122212211111111222211122122121122221111111111111", "positions_angstrom": [[10.013, 5.557, 10.918], [4.109, 6.675, 7.293], [1.584, 4.051, 7.816], [8.97, 9.249, 12.191], [7.19, 5.617, 10.77], [0.818, 4.542, 10.78], [2.352, 7.379, 5.54], [8.678, 5.124, 7.433], [3.766, 1.946, 10.145], [8.734, 3.3, 9.51], [1.629, 8.667, 6.26], [8.531, 5.452, 11.631], [1.589, 8.373, 13.149], [1.517, 9.004, 9.458], [6.44, 9.02, 12.123], [1.655, 8.47, 7.887], [7.398, 9.168, 8.349], [2.744, 8.044, 12.133], [9.168, 9.995, 10.747], [4.063, 3.6, 12.34], [3.836, 0.393, 6.118], [2.869, 3.189, 7.348], [3.547, 6.626, 12.653], [0.127, 3.354, 7.652], [3.51, 5.139, 11.935], [7.943, 5.652, 6.069], [7.91, 9.407, 5.249], [0.014, 9.467, 9.997], [6.96, 10.434, 7.429], [2.203, 7.976, 10.549], [5.672, 6.67, 7.713], [6.789, 10.482, 5.808], [5.194, 10.15, 5.568], [2.328, 10.398, 9.556], [3.874, 9.249, 12.244], [5.534, 3.272, 6.474], [7.775, 8.336, 12.907], [0.074, 8.82, 5.772], [6.182, 8.06, 8.408], [6.534, 6.389, 6.382], [7.602, 4.289, 5.197], [2.514, 9.981, 5.866], [3.943, 3.288, 6.119], [4.956, 10.117, 10.012], [9.007, 8.393, 5.975], [5.192, 9.953, 11.627], [3.984, 0.674, 7.723], [2.973, 6.073, 6.287], [8.116, 2.613, 7.1], [3.692, 1.853, 5.364], [0.3, 3.034, 11.125], [1.605, 4.494, 9.387], [9.042, 3.619, 7.948], [3.614, 4.779, 5.465], [7.008, 1.477, 5.164], [4.435, 5.443, 10.649], [8.846, 6.849, 5.422], [1.907, 4.958, 11.874], [8.517, 3.806, 12.063], [8.65, 8.45, 7.573], [5.913, 5.393, 8.681], [3.78, 0.536, 9.307], [9.058, 1.129, 11.131], [9.215, 2.746, 10.955], [4.749, 2.469, 11.333], [5.883, 4.893, 10.178], [8.298, 6.728, 12.653], [5.943, 3.302, 10.57], [7.038, 2.917, 5.934], [7.902, 9.671, 9.794], [1.665, 5.462, 7.038], [5.287, 1.085, 12.095], [0.561, 6.022, 24.83], [9.517, 4.436, 18.76], [5.362, 5.709, 19.37], [8.201, 7.763, 22.821], [5.48, 0.768, 23.016], [1.623, 3.098, 17.43], [8.245, 2.511, 24.775], [4.236, 5.902, 21.161], [0.555, 2.522, 24.835], [0.61, 7.41, 17.632], [2.751, 7.435, 20.644], [10.18, 2.976, 17.604], [3.192, 4.388, 17.176], [0.554, 9.524, 24.836], [6.953, 4.262, 24.403], [5.566, 9.027, 19.273], [4.153, 7.561, 19.148], [1.631, 2.35, 20.729], [4.72, 0.406, 19.196], [1.693, 5.725, 20.732], [8.201, 4.26, 22.817], [8.245, 9.508, 24.781], [5.48, 4.267, 23.013], [1.703, 7.773, 24.407], [0.23, 0.77, 23.019], [8.519, 8.071, 20.396], [2.951, 7.779, 22.82], [4.249, 2.506, 21.246], [9.791, 1.36, 18.721], [8.201, 0.759, 22.823], [5.48, 7.771, 23.015], [9.359, 2.527, 21.185], [0.114, 0.902, 20.409], [0.228, 7.772, 23.02], [4.365, 2.518, 23.302], [6.951, 7.763, 24.406], [6.386, 9.066, 17.451], [6.816, 4.359, 19.874], [1.701, 0.772, 24.41], [8.25, 6.007, 24.776], [9.616, 2.517, 23.304], [7.093, 9.624, 20.464], [5.804, 2.516, 24.83], [2.996, 9.524, 24.78], [3.778, 4.171, 19.121], [6.741, 7.226, 19.732], [8.657, 4.39, 20.512], [8.246, 8.734, 16.602], [2.693, 4.048, 20.782], [9.518, 7.139, 16.194], [8.97, 10.347, 16.124], [3.344, 0.747, 20.65], [2.952, 4.27, 22.817], [3.001, 6.022, 24.771], [2.999, 2.526, 24.779], [9.618, 6.016, 23.304], [1.35, 8.511, 16.219], [9.22, 6.208, 21.107], [9.693, 9.657, 21.155], [9.614, 9.519, 23.307], [6.95, 0.762, 24.407], [4.068, 9.39, 21.199], [5.808, 6.016, 24.827], [4.368, 6.019, 23.298], [1.399, 7.941, 19.332], [0.23, 4.267, 23.019], [4.098, 3.228, 16.01], [9.186, 3.032, 15.993], [1.706, 4.27, 24.405], [4.364, 9.52, 23.305], [5.803, 9.516, 24.833], [2.951, 0.776, 22.823], [5.057, 5.557, 17.429], [7.54, 8.461, 14.471], [7.431, 5.213, 15.573], [2.757, 0.523, 16.996], [0.758, 6.788, 14.698], [6.306, 2.304, 17.624], [7.489, 1.423, 14.291], [1.761, 0.012, 19.785], [6.977, 1.273, 20.95], [9.188, 8.242, 18.512], [4.303, 7.774, 15.672], [0.529, 0.345, 14.163], [1.785, 5.913, 16.836]]}, "structure_after_r2SCAN": {"cell_angstrom": [10.5, 10.5, 30.0], "elements": "O O Si O O Si O O O O Si Si O Si O O Si Si Si O Si O O O Si Si O O O O Si Si O O O O Si O O O O O Si O Si Si O Si O O O O Si O O O O O O O O Si O Si Si Si O O Si O O O O O Hf O O O O O O Hf Hf Hf Hf O Hf Hf O O O O O O O Hf O Hf O O O O O O Hf O Hf Hf O O Hf O Hf O O O O O Hf Hf Hf O O Hf O O O Hf O O O Hf Hf O O Hf O O O O Hf Hf O O O O Cs Cs Pb Cs Cs O Pb O Cs Cs O", "tags": "1001110011011110011100101001010001101000000101000011000101100111111101012112212121111221111122222121122112221122212211111111222211122122121122221111111111111", "positions_angstrom": [[10.093, 5.572, 10.87], [4.109, 6.675, 7.293], [1.584, 4.051, 7.816], [9.027, 9.287, 12.15], [7.301, 5.614, 10.681], [0.887, 4.55, 10.771], [2.352, 7.379, 5.54], [8.678, 5.124, 7.433], [3.824, 1.961, 10.131], [8.753, 3.309, 9.5], [1.629, 8.667, 6.26], [8.615, 5.482, 11.587], [1.581, 8.411, 13.022], [1.559, 9.011, 9.459], [6.496, 9.023, 12.081], [1.655, 8.47, 7.887], [7.398, 9.168, 8.349], [2.787, 8.061, 12.092], [9.215, 10.02, 10.717], [4.108, 3.602, 12.328], [3.836, 0.393, 6.118], [2.869, 3.189, 7.348], [3.578, 6.656, 12.652], [0.127, 3.354, 7.652], [3.578, 5.157, 11.962], [7.943, 5.652, 6.069], [7.91, 9.407, 5.249], [0.054, 9.478, 9.964], [6.96, 10.434, 7.429], [2.285, 7.962, 10.488], [5.672, 6.67, 7.713], [6.789, 10.482, 5.808], [5.194, 10.15, 5.568], [2.367, 10.406, 9.56], [3.924, 9.258, 12.199], [5.534, 3.272, 6.474], [7.849, 8.37, 12.865], [0.074, 8.82, 5.772], [6.182, 8.06, 8.408], [6.534, 6.389, 6.382], [7.602, 4.289, 5.197], [2.514, 9.981, 5.866], [3.943, 3.288, 6.119], [5.011, 10.128, 9.984], [9.007, 8.393, 5.975], [5.25, 9.96, 11.605], [3.984, 0.674, 7.723], [2.973, 6.073, 6.287], [8.116, 2.613, 7.1], [3.692, 1.853, 5.364], [0.354, 3.044, 11.085], [1.664, 4.494, 9.371], [9.042, 3.619, 7.948], [3.614, 4.779, 5.465], [7.008, 1.477, 5.164], [4.546, 5.488, 10.714], [8.846, 6.849, 5.422], [1.984, 4.955, 11.849], [8.589, 3.844, 12.036], [8.65, 8.45, 7.573], [5.913, 5.393, 8.681], [3.819, 0.543, 9.318], [9.107, 1.151, 11.077], [9.267, 2.768, 10.942], [4.802, 2.478, 11.333], [5.953, 4.903, 10.185], [8.356, 6.771, 12.565], [5.999, 3.314, 10.573], [7.038, 2.917, 5.934], [7.942, 9.688, 9.766], [1.665, 5.462, 7.038], [5.337, 1.087, 12.075], [0.974, 6.278, 24.581], [9.925, 4.668, 18.528], [5.737, 5.967, 19.137], [8.614, 8.019, 22.573], [5.894, 1.024, 22.768], [2.008, 3.334, 17.114], [8.658, 2.767, 24.527], [4.622, 6.136, 20.913], [0.968, 2.778, 24.586], [0.893, 7.629, 17.49], [3.11, 7.665, 20.412], [10.567, 3.222, 17.35], [3.576, 4.647, 16.924], [0.967, 9.78, 24.588], [7.366, 4.518, 24.154], [5.89, 9.275, 19.125], [4.504, 7.799, 18.924], [2.034, 2.602, 20.484], [5.081, 0.667, 18.945], [2.088, 5.95, 20.448], [8.614, 4.516, 22.569], [8.658, 9.764, 24.533], [5.893, 4.523, 22.764], [2.116, 8.029, 24.159], [0.644, 1.026, 22.77], [8.865, 8.318, 20.228], [3.364, 8.035, 22.572], [4.663, 2.764, 20.993], [10.238, 1.586, 18.442], [8.614, 1.015, 22.574], [5.893, 8.027, 22.766], [9.767, 2.777, 20.921], [0.509, 1.147, 20.162], [0.641, 8.028, 22.772], [4.778, 2.774, 23.054], [7.364, 8.019, 24.157], [6.673, 9.275, 17.285], [7.22, 4.628, 19.604], [2.114, 1.028, 24.162], [8.663, 6.263, 24.528], [10.029, 2.773, 23.056], [7.452, 9.878, 20.278], [6.217, 2.772, 24.581], [3.41, 9.78, 24.532], [4.178, 4.386, 18.85], [7.095, 7.478, 19.549], [9.046, 4.639, 20.277], [8.49, 8.854, 16.472], [3.11, 4.288, 20.539], [9.749, 7.227, 16.064], [9.165, 10.447, 15.871], [3.732, 1.015, 20.414], [3.365, 4.526, 22.568], [3.415, 6.278, 24.523], [3.412, 2.782, 24.53], [10.031, 6.272, 23.055], [1.558, 8.712, 16.057], [9.613, 6.453, 20.859], [10.081, 9.909, 20.907], [10.027, 9.775, 23.059], [7.363, 1.018, 24.159], [4.48, 9.649, 20.942], [6.221, 6.272, 24.578], [4.782, 6.275, 23.05], [1.75, 8.209, 19.13], [0.643, 4.523, 22.77], [4.517, 3.584, 15.686], [9.53, 3.218, 15.76], [2.119, 4.526, 24.157], [4.777, 9.776, 23.057], [6.216, 9.772, 24.585], [3.364, 1.032, 22.575], [5.415, 5.847, 17.196], [7.637, 8.48, 14.422], [7.599, 5.326, 15.342], [3.093, 0.741, 16.779], [0.927, 6.784, 14.63], [6.631, 2.57, 17.488], [7.663, 1.559, 14.229], [2.158, 0.267, 19.543], [7.389, 1.533, 20.721], [9.52, 8.468, 18.328], [4.534, 8.034, 15.564], [0.73, 0.452, 14.086], [2.127, 6.145, 16.662]]}, "run_times": ["melt and quench of 2 cells with the learned potential PET-MAD, 64 runs (157 atoms): 2,016 to 4,639 s each on 4 vCPUs (AMD EPYC, Intel Xeon).", "r²SCAN relaxation, 127 runs (157 atoms): 111 to 1,214 s each on 16 vCPUs (AMD EPYC, Intel Xeon).", "HSE06 single point, 4 runs (157 atoms): 427 to 659 s each on 16 vCPUs (AMD EPYC)."]}